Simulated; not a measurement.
{"material": "amorphous SiO₂/largely crystalline HfO₂ with an oxide layer of Be, at 10.9×10¹⁴ cations/cm²", "family": "thinner and thicker dipole layers between amorphous silica and largely crystalline hafnia", "design": {"dopant": "Be", "codopant": null, "share": 50, "cations": 12}, "added_cations_1e14_per_cm2": {"Be": 10.88}, "method": "Learned potentials made this structure. NEP89 quenched the two films, and PET-MAD relaxed them, and then, with every mass set to 25 u, melted the middle of the stack at 5000 K, held it at 3200 K for 4.5 ps, cooled it to 1400 K in 9 ps and then to 100 K, and relaxed it. r²SCAN at 500 eV (PAW, Γ point, dipole correction) then relaxed it for up to 12 steps, towards 0.12 eV/Å. Atoms tagged 0 stayed where the potentials put them, and those tagged 2 moved as one body. The undoped stacks' and crystalline oxides' values were calculated beforehand in the DFT code, with the same PAW files. A threshold shift is the vacuum step of a blank, which is the same stack with a layer of HfO₂, less this stack's. The blank's layer has as many cations as this one. What HSE06 adds to the blank is taken from a blank with eight. No cell was tested for whether bonds still join the silica to the hafnia.", "check_against_measurements": "At this dose the method failed its check. With La, Al and Y, mean shifts from the blank were 0.37 V off, where predicting no shift gives 0.29, though the three came out in the measured order. From the stack with no layer, which wasn't the check's zero, they were 0.20 V off. The measured values were interpolated or scaled from other doses, and the other elements and quantities are unchecked at this one. No measured shift was compared for Be.", "limits": "There is no silicon channel, gate metal or fixed charge, and the layer was put at the interface by hand. The potentials have no explicit long-range electrostatics. PET-MAD's energies favour large dipoles more than r²SCAN's do, so it probably exaggerates differences between layers. The slab's free faces can set its gap. The melt's height is fixed by an assumed volume for each oxide, which the added thickness mostly repeats.", "note": "This is one small glass. Its step scatters from glass to glass by 0.6 to 1.2 V, depending on the layer, so only the mean of many is a prediction. A state's shares are as the DFT code divides it among the atoms, and another division would give other shares.", "zero_of_the_shifts": "The blank only adds HfO₂ to HfO₂, which should shift nothing, yet its vacuum step lies 0.41 ± 0.05 V from that of the stack with no layer, for an unknown cause. So the zero of these shifts is unsure by about that much, and those from the blank were mostly more negative than the measured ones. This layer's mean shift is negative from the blank and positive from the stack with no layer, so the calculation doesn't show which way it moves a threshold.", "threshold_shift_of_all_cells_V": {"mean": -0.054, "standard_error": 0.084, "cells": 128, "mean_from_the_stack_with_no_layer": 0.356}, "r2SCAN": {"vacuum_step_hafnia_less_silica_eV": -1.68, "slab_gap_eV": 4.544, "highest_filled_state_shares": {"O": 0.94, "Si": 0.0, "Hf": 0.05, "Be": 0.01}, "lowest_empty_state_shares": {"O": 0.4, "Si": 0.0, "Hf": 0.6, "Be": 0.0}, "threshold_shift_V": 0.534, "largest_force_left_eV_per_angstrom": 0.1, "dopants": {"Be": {"effective_coordination_number": 3.42, "oxygen_bond_angstrom": 1.595, "share_of_its_oxygens_on_Si": 0.36, "share_of_its_oxygens_on_Hf": 0.64}}, "Si_O_Si_bridges": 44, "oxygens_on_one_Si": 9, "O_O_bonds": 0}, "structure_from_the_learned_potentials": {"cell_angstrom": [10.5, 10.5, 28.0], "elements": "O Si Si O O Si Si O O Si O O Si O O O O O Si O O O O O O O O O Si O O Si O O O Si Si O O O Si O O O Si O O Si O O Si Si Si O Si O O O O Si O O Si Si Si O Si Si O O O O O O Hf O Hf Hf O O O O Hf Hf O Hf O O O O O O Hf Hf O O Hf Hf O O Hf O O Hf Hf O O O O Hf Hf O O Hf O O Hf O O O O O Hf O O Hf O Hf O Hf O O O O Hf O O O Hf O O O O Hf Be O O O O O Be Be O O O O Be Be Be O Be O O Be Be Be Be Be", "tags": "011101000001011010001111010101010000000011110111101000111001010111011001112211222121221112221211221122122221111211211122121212111222221211221121111111111111111111111111", "positions_angstrom": [[0.079, 10.281, 7.748], [3.519, 3.039, 13.453], [6.672, 5.563, 11.056], [1.156, 3.854, 9.953], [1.404, 2.57, 7.544], [6.335, 3.001, 9.149], [5.028, 10.358, 7.112], [2.867, 2.865, 5.434], [10.083, 4.404, 7.768], [9.795, 4.608, 6.156], [2.537, 8.238, 8.516], [7.382, 2.066, 9.914], [1.362, 2.436, 5.923], [9.202, 7.516, 11.808], [5.722, 0.615, 11.437], [9.0, 10.304, 5.589], [7.042, 7.057, 10.473], [5.268, 10.115, 8.691], [1.043, 3.939, 8.344], [8.203, 4.44, 5.805], [0.908, 9.453, 9.973], [3.52, 3.488, 11.866], [6.454, 4.48, 14.597], [3.335, 0.102, 10.512], [4.459, 1.349, 6.809], [8.551, 1.254, 12.002], [0.972, 0.906, 5.532], [5.235, 5.544, 11.932], [0.024, 10.211, 6.11], [1.319, 0.342, 12.238], [4.045, 9.175, 6.579], [0.938, 1.574, 13.207], [6.815, 3.069, 7.588], [0.403, 8.743, 5.589], [2.076, 5.134, 7.949], [9.358, 0.05, 8.8], [3.682, 5.298, 8.171], [0.218, 3.483, 5.396], [10.279, 6.094, 5.706], [7.656, 1.917, 5.469], [3.774, 5.02, 11.347], [2.267, 8.428, 11.859], [7.776, 5.14, 12.165], [0.531, 2.845, 12.312], [0.621, 7.326, 6.329], [3.878, 5.277, 9.768], [2.278, 2.113, 13.961], [4.838, 0.588, 10.038], [8.644, 9.286, 9.691], [2.228, 7.192, 6.119], [2.0, 9.856, 11.14], [4.264, 2.882, 6.28], [7.805, 0.562, 6.334], [8.265, 0.832, 7.879], [8.794, 2.067, 10.628], [4.964, 2.135, 9.45], [6.435, 4.482, 9.846], [6.435, 10.212, 6.33], [4.238, 3.925, 7.537], [1.385, 6.934, 11.901], [4.31, 6.599, 7.418], [0.978, 6.901, 10.302], [3.308, 7.849, 7.128], [0.203, 3.999, 11.256], [1.079, 8.022, 9.162], [9.875, 1.205, 9.803], [7.058, 3.302, 6.017], [8.097, 8.282, 10.938], [2.648, 5.901, 12.047], [5.545, 3.432, 5.4], [0.199, 7.421, 7.914], [9.235, 3.6, 10.717], [10.029, 7.291, 19.035], [7.196, 0.602, 18.618], [4.371, 3.829, 21.078], [0.489, 3.832, 22.553], [6.136, 9.258, 18.484], [3.344, 7.72, 17.002], [5.786, 5.584, 20.596], [3.257, 5.579, 20.79], [2.931, 0.328, 22.601], [2.456, 9.32, 17.976], [7.034, 2.078, 22.179], [0.744, 5.616, 18.521], [8.508, 5.579, 20.791], [7.035, 9.077, 22.179], [10.175, 1.233, 14.204], [2.162, 6.918, 18.432], [1.957, 1.341, 17.344], [8.18, 7.327, 22.603], [5.74, 3.832, 22.551], [5.784, 2.082, 20.593], [5.018, 5.895, 14.527], [1.786, 9.076, 22.18], [8.638, 8.195, 15.059], [9.603, 3.881, 18.922], [1.785, 5.578, 22.181], [4.372, 7.329, 21.08], [10.11, 5.547, 16.718], [1.854, 6.909, 15.834], [1.785, 2.078, 22.179], [0.49, 0.332, 22.552], [3.711, 4.392, 14.304], [9.622, 3.829, 21.079], [9.622, 7.33, 21.079], [0.489, 7.333, 22.555], [0.535, 2.082, 20.595], [9.993, 2.526, 16.717], [9.962, 0.226, 18.829], [10.305, 7.028, 15.321], [5.575, 5.592, 18.377], [3.258, 9.078, 20.791], [10.39, 8.586, 16.638], [8.71, 4.118, 17.178], [8.181, 0.327, 22.601], [1.701, 3.897, 18.518], [6.429, 2.439, 14.992], [4.867, 3.792, 18.875], [2.93, 7.326, 22.603], [3.257, 2.08, 20.79], [5.017, 1.625, 16.471], [8.507, 9.079, 20.791], [3.505, 0.263, 16.87], [2.931, 3.828, 22.604], [6.992, 0.876, 13.76], [9.621, 0.33, 21.078], [4.608, 0.397, 18.85], [5.814, 2.016, 18.355], [8.851, 0.247, 16.345], [4.37, 0.329, 21.078], [5.739, 0.333, 22.552], [0.536, 5.583, 20.596], [8.507, 2.08, 20.789], [5.739, 7.332, 22.554], [0.552, 8.946, 18.469], [0.536, 9.082, 20.595], [7.256, 9.218, 12.026], [4.864, 7.424, 18.89], [7.036, 5.578, 22.18], [5.786, 9.082, 20.596], [4.73, 6.104, 16.545], [7.392, 5.484, 17.835], [8.181, 3.828, 22.603], [0.64, 2.257, 18.385], [7.876, 4.557, 13.754], [8.842, 5.916, 14.131], [0.967, 7.175, 13.542], [2.99, 9.591, 15.368], [7.9, 8.936, 17.684], [3.748, 7.461, 14.248], [8.505, 0.056, 17.893], [5.347, 0.636, 13.064], [0.106, 5.424, 12.01], [4.953, 9.101, 16.916], [6.409, 7.312, 13.841], [7.118, 2.879, 16.937], [3.9, 9.029, 14.276], [8.632, 1.646, 13.541], [7.866, 7.183, 14.278], [8.283, 3.04, 14.194], [8.803, 9.145, 16.3], [4.815, 2.059, 13.675], [5.018, 9.657, 13.477], [2.268, 7.161, 14.396], [9.764, 1.298, 15.761], [9.15, 6.06, 12.402], [7.224, 0.334, 12.136], [6.184, 8.697, 13.128]]}, "structure_after_r2SCAN": {"cell_angstrom": [10.5, 10.5, 28.0], "elements": "O Si Si O O Si Si O O Si O O Si O O O O O Si O O O O O O O O O Si O O Si O O O Si Si O O O Si O O O Si O O Si O O Si Si Si O Si O O O O Si O O Si Si Si O Si Si O O O O O O Hf O Hf Hf O O O O Hf Hf O Hf O O O O O O Hf Hf O O Hf Hf O O Hf O O Hf Hf O O O O Hf Hf O O Hf O O Hf O O O O O Hf O O Hf O Hf O Hf O O O O Hf O O O Hf O O O O Hf Be O O O O O Be Be O O O O Be Be Be O Be O O Be Be Be Be Be", "tags": "011101000001011010001111010101010000000011110111101000111001010111011001112211222121221112221211221122122221111211211122121212111222221211221121111111111111111111111111", "positions_angstrom": [[0.079, 10.281, 7.748], [3.642, 3.037, 13.38], [6.745, 5.593, 11.01], [1.229, 3.848, 9.939], [1.404, 2.57, 7.544], [6.368, 3.028, 9.144], [5.028, 10.358, 7.112], [2.867, 2.865, 5.434], [10.083, 4.404, 7.768], [9.795, 4.608, 6.156], [2.537, 8.238, 8.516], [7.442, 2.128, 9.911], [1.362, 2.436, 5.923], [9.279, 7.523, 11.727], [5.822, 0.624, 11.366], [9.0, 10.304, 5.589], [7.079, 7.089, 10.43], [5.268, 10.115, 8.691], [1.043, 3.939, 8.344], [8.203, 4.44, 5.805], [0.919, 9.45, 9.967], [3.6, 3.482, 11.795], [6.586, 4.513, 14.459], [3.382, 0.148, 10.471], [4.459, 1.349, 6.809], [8.676, 1.249, 11.927], [0.972, 0.906, 5.532], [5.317, 5.543, 11.91], [0.024, 10.211, 6.11], [1.406, 0.321, 12.185], [4.045, 9.175, 6.579], [1.077, 1.572, 13.133], [6.815, 3.069, 7.588], [0.403, 8.743, 5.589], [2.076, 5.134, 7.949], [9.358, 0.05, 8.8], [3.682, 5.298, 8.171], [0.218, 3.483, 5.396], [10.279, 6.094, 5.706], [7.656, 1.917, 5.469], [3.854, 5.017, 11.316], [2.408, 8.426, 11.744], [7.877, 5.176, 12.083], [0.676, 2.86, 12.272], [0.621, 7.326, 6.329], [3.933, 5.306, 9.752], [2.424, 2.083, 13.891], [4.89, 0.61, 10.012], [8.673, 9.286, 9.65], [2.228, 7.192, 6.119], [2.075, 9.859, 11.07], [4.264, 2.882, 6.28], [7.805, 0.562, 6.334], [8.265, 0.832, 7.879], [8.873, 2.104, 10.576], [5.007, 2.16, 9.44], [6.478, 4.523, 9.806], [6.435, 10.212, 6.33], [4.238, 3.925, 7.537], [1.51, 6.952, 11.833], [4.31, 6.599, 7.418], [1.038, 6.885, 10.268], [3.308, 7.849, 7.128], [0.295, 4.013, 11.245], [1.084, 8.026, 9.147], [9.927, 1.236, 9.734], [7.058, 3.302, 6.017], [8.157, 8.288, 10.893], [2.749, 5.908, 12.032], [5.545, 3.432, 5.4], [0.199, 7.421, 7.914], [9.328, 3.623, 10.707], [10.31, 7.422, 18.784], [7.423, 0.709, 18.439], [4.671, 3.96, 20.835], [0.789, 3.963, 22.31], [6.354, 9.372, 18.246], [3.576, 7.812, 16.796], [6.086, 5.715, 20.352], [3.557, 5.71, 20.547], [3.231, 0.459, 22.358], [2.709, 9.419, 17.778], [7.335, 2.209, 21.936], [1.031, 5.756, 18.263], [8.808, 5.71, 20.547], [7.336, 9.209, 21.936], [10.304, 1.242, 14.094], [2.475, 7.027, 18.285], [2.171, 1.413, 17.144], [8.48, 7.458, 22.359], [6.04, 3.963, 22.307], [6.084, 2.213, 20.35], [5.144, 5.904, 14.354], [2.086, 9.208, 21.937], [8.748, 8.289, 14.911], [9.855, 4.004, 18.689], [2.085, 5.709, 21.938], [4.672, 7.46, 20.836], [10.32, 5.648, 16.522], [1.987, 6.986, 15.742], [2.085, 2.209, 21.935], [0.79, 0.463, 22.309], [3.823, 4.393, 14.221], [9.923, 3.96, 20.835], [9.922, 7.462, 20.836], [0.789, 7.464, 22.312], [0.835, 2.214, 20.352], [10.234, 2.627, 16.502], [10.192, 0.356, 18.601], [10.433, 7.15, 15.177], [5.831, 5.706, 18.152], [3.558, 9.209, 20.547], [10.583, 8.766, 16.41], [8.954, 4.208, 16.95], [8.481, 0.459, 22.358], [1.959, 4.025, 18.239], [6.597, 2.479, 14.852], [5.13, 3.914, 18.66], [3.23, 7.457, 22.36], [3.557, 2.212, 20.546], [5.216, 1.733, 16.292], [8.807, 9.211, 20.547], [3.717, 0.348, 16.649], [3.231, 3.959, 22.361], [7.11, 0.896, 13.66], [9.921, 0.461, 20.834], [4.843, 0.503, 18.621], [6.057, 2.129, 18.152], [8.973, 0.372, 16.169], [4.671, 0.461, 20.834], [6.039, 0.464, 22.308], [0.836, 5.714, 20.353], [8.808, 2.211, 20.546], [6.039, 7.463, 22.311], [0.795, 9.096, 18.23], [0.836, 9.213, 20.351], [7.365, 9.246, 11.977], [5.157, 7.554, 18.657], [7.336, 5.709, 21.937], [6.086, 9.213, 20.352], [4.917, 6.168, 16.363], [7.626, 5.578, 17.577], [8.481, 3.959, 22.36], [0.896, 2.398, 18.161], [8.004, 4.593, 13.646], [8.951, 5.968, 14.047], [1.093, 7.254, 13.444], [3.115, 9.649, 15.198], [8.132, 9.035, 17.514], [3.87, 7.496, 14.146], [8.712, 0.162, 17.721], [5.474, 0.666, 12.98], [0.207, 5.435, 11.995], [5.177, 9.212, 16.661], [6.534, 7.342, 13.726], [7.355, 2.956, 16.76], [4.008, 9.062, 14.122], [8.794, 1.674, 13.438], [7.982, 7.236, 14.18], [8.457, 3.086, 14.045], [8.974, 9.271, 16.115], [4.954, 2.088, 13.56], [5.138, 9.687, 13.37], [2.391, 7.204, 14.306], [9.93, 1.383, 15.619], [9.254, 6.085, 12.332], [7.345, 0.351, 12.074], [6.303, 8.734, 13.056]]}, "run_times": ["melt and quench of 2 cells with the learned potential PET-MAD, 64 runs (168 atoms): 2,757 to 4,748 s each on 4 vCPUs (AMD EPYC, Intel Xeon).", "r²SCAN relaxation, 128 runs (168 atoms): 110 to 756 s each on 16 vCPUs (AMD EPYC, Intel Xeon).", "HSE06 single point, 4 runs (168 atoms): 396 to 638 s each on 16 vCPUs (AMD EPYC, Intel Xeon)."]}